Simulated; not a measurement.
{"formula": "Ni2Pt5Zn", "space_group": "Pbam", "property": "magnetocrystalline anisotropy and orbital moments", "method": {"name": "r²SCAN with spin–orbit coupling, in the projected form, by second variation, summed by tetrahedra, without the spins' canting", "program": "dft", "known_error": "On 20 ferromagnetic metals in our tests, given their measured structures and orders, it had the measured easy direction for 16 and the anisotropy constant within a factor of two for 10, but another order can reverse its sign. r²SCAN has no unique form for spins that can tilt. On 60 random magnets with small cells, in the DFT code but with smearing, older PAW data and coarser k-meshes, the spin–orbit part in its multicollinear form, which we trust less, differed from the projected form's by a median of 21%, and had the other sign for 6."}, "notes": ["The anisotropy field is 2K/M, the magnetic hardness is √(K/μ₀M²), and the bound on the energy product is for a coercivity as large as that field.", "The anisotropy is for 0 K, and includes the dipolar energy. We haven't tested the orbital moments against measurements.", "An element's sites are numbered as they come in the structure.", "The remaining notes are on the crystal's structure and ground state.", "r²SCAN can give a metal moments that are too large, or that the real one lacks, and can choose the wrong order."], "caution": "Some of these results are doubtful; see the notes after them.", "values": {"anisotropy_constant_MJ_per_m3": 0.7, "anisotropy_energy_meV_per_magnetic_atom": 0.24, "easy_axis": "a", "hard_axis": "b", "direction_is_clear_of_the_k_point_error": true, "anisotropy_field_T": 5.8, "magnetic_hardness_parameter": 3.1, "bound_on_the_energy_product_kJ_per_m3": 18, "spin_magnetisation_T": 0.3, "orbital_moments_μB": {"spins along a": {"Ni": 0.019, "Pt1": 0.041, "Pt2": 0.034, "Pt3": 0.084}, "spins along c": {"Ni": -0.001, "Pt1": 0.041, "Pt2": 0.061, "Pt3": 0.055}}}, "structure": {"cell": {"a": 5.389, "b": 10.723, "c": 3.875}, "sites": [["Ni", "4g", 0.2311, 0.1291, 0], ["Pt", "2b", 0, 0, 0.5], ["Pt", "4g", 0.2325, 0.3803, 0], ["Pt", "4h", 0.0248, 0.7431, 0.5], ["Zn", "2d", 0, 0.5, 0.5]], "relaxed_in": "r²SCAN", "starting_structure": "a calculated one from the Alexandria database"}, "ground_state": {"method": "r²SCAN", "program": "dft", "energy_above_hull_meV_per_atom": 24, "magnetic_order": "ferromagnetic"}, "notes_on_the_results": {"notes": ["Spin–orbit coupling is added to the collinear state by second variation. In r²SCAN the spin moments within atomic spheres are Ni 1.01, Pt1 0.18, Pt2 0.20, Pt3 0.24 μB.", "The easiest direction is a. Spins along c cost 0.243 meV per magnetic atom more, and along b, the hardest, 1.596. The barrier between the first two is K = 0.70 MJ/m³, to within about 0.08 from the k-points and how they are summed.", "In meV per magnetic atom, the energy along c less that along a is made of +0.199 from spin–orbit coupling in second variation with smearing, +0.044 from removing the smearing and +0.000 from the dipolar fields between the atoms (without a sample's shape). Half the change in each element's spin–orbit energy is Ni +0.629, Pt −0.470, Zn +0.008. That splits what two elements cause together equally between them, and would add up to the first part if second order were exact.", "Orbital moments are means over a site's atoms, projected on orthogonalised (Löwdin) atomic orbitals, in second variation, and positive where parallel to the atom's spin.", "The elements' parts nearly cancel, so second variation may be far off a self-consistent result.", "The dipolar part is summed over the spin density of the run without spin–orbit coupling. It leaves out each atom's field on itself, taking an atom to be all the points that lie nearest to it.", "In its projected form, r²SCAN sees the spin density only along the direction that is being tested, so a tilt of the spins away from that direction has no exchange field. Symmetry lets the spins cant when they lie along some of these directions. The projected form leaves out the energy of that canting, which can exceed the whole anisotropy, and reverse its sign.", "The finest k-mesh has 5,832 points. The directions' energies are summed on it by tetrahedra, which have no smearing but converge more slowly with the k-mesh. The density, the spin and orbital moments and the elements' shares have a Gaussian smearing of 0.1 eV. The PAW data and the cutoff, of 627 eV, are the defaults of the DFT code."]}, "run_times": {"this_property": ["r²SCAN single point (16 atoms, 216 k-points, spin-polarised): 47 s on 8 vCPUs (Intel Xeon).", "NumPy and SciPy, dipolar sum over the spin density: 7 s on 8 vCPUs (Intel Xeon).", "r²SCAN single point with force-theorem magnetic anisotropy, continued from the converged state, 2 runs (16 atoms, 216 k-points, spin-polarised): 6.9 min (1,728-point k-mesh for the non-self-consistent bands) and 15 min (5,832-point k-mesh for the non-self-consistent bands) on 8 vCPUs (Intel Xeon).", "Together these used 3.0 vCPU-hours."]}}